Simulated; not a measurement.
{"formula": "Ce2Ru2Sn", "space_group": "Cmmm", "property": "Mössbauer parameters", "of": {"nucleus": "119Sn"}, "method": {"name": "r²SCAN", "program": "dft", "known_error": "In our tests its isomer shifts missed 27 measured ones by 0.12 mm/s on average, and its splittings were typically a quarter off, and too large for tin(II)."}, "notes": ["The parameters are for atoms at rest. Velocities are for the γ ray of 23.87 keV. The splitting has the sign of eQVzz, for the excited level's tabulated quadrupole moment Q of −132 mb (Stone, IAEA, INDC(NDS)-0833, 2021).", "The isomer shift is against CaSnO₃ or SnO₂, from the density at the nucleus by a straight line that is fitted to the measured shifts of 27 sites. How well it ranks similar crystals hasn't been tested.", "Spin–orbit coupling is left out, which can move the gradients at and beside Ce and Sn. In our tests it moved some heavy elements' by next to nothing, and Bi's in Bi₂Se₃ by over half.", "The remaining notes are on the crystal's structure and ground state.", "r²SCAN leaves the 4f electron of trivalent Ce at the Fermi level, which can make an insulator a metal. A partly filled 4f shell has several states in r²SCAN, and a calculation can end in one that is up to 0.1 eV per atom above the lowest."], "values": {"sites": {"Sn": {"isomer_shift_mm_per_s": 1.97, "quadrupole_splitting_mm_per_s": 1.92, "Vzz_1e21_V_per_m2": -23.1, "asymmetry": 0.08, "Vzz_axis": "along b (towards a neighbouring Ru)"}}}, "structure": {"cell": {"a": 3.808, "b": 15.45, "c": 3.742}, "sites": [["Ce", "4i", 0, 0.1457, 0], ["Ru", "4j", 0, 0.3244, 0.5], ["Sn", "2c", 0.5, 0, 0.5]], "relaxed_in": "r²SCAN", "starting_structure": "a calculated one from the Alexandria database"}, "ground_state": {"method": "r²SCAN", "program": "dft", "energy_above_hull_meV_per_atom": 64, "magnetic_order": "none"}, "notes_on_the_results": {"notes": ["By Löwdin's projections, Sn's valence shell holds 1.40 s and 2.70 p electrons, of which the p orbital along the axis of Vzz holds 0.98 electrons, and the two across it 0.86 each on average. These counts move charge from anions to cations, so they compare only between sites with like neighbours, and to about 0.03 electron. In our tests an imbalance of under 0.2 electron followed the gradient poorly. In a few test crystals an s electron was worth about +3.6 mm/s of shift, and a p electron −0.4."]}, "run_times": {"this_property": ["r²SCAN single point with electric field gradients (5 atoms, 3,584 k-points): 72 s on 16 vCPUs (Intel Xeon).", "r²SCAN single point with electric field gradients (5 atoms, 1,728 k-points): 4.2 min on 4 vCPUs (Intel Xeon).", "r²SCAN single point (5 atoms, 800 k-points): 90 s on 4 vCPUs (Intel Xeon).", "Together these used 42 vCPU-minutes."]}}